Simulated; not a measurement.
{"formula": "K3PtH5", "space_group": "P4/mbm", "property": "Seebeck coefficient against doping and temperature", "of": {"carriers": "holes"}, "method": {"name": "Boltzmann equation at a constant relaxation time, on r²SCAN's bands with spin–orbit coupling", "program": "The DFT code and BoltzTraP2 26.3.1", "known_error": "In our only tests with gaps over 1 eV in r²SCAN, on three oxides and TiCoSb, whose gaps reach 2.2 eV, it fell short of all 14 measured coefficients, typically by a third."}, "notes": ["BoltzTraP2 interpolated the bands from 113 k-points that symmetry leaves distinct, and misses further points near the edges by about 2 meV.", "Each mass is that of one parabolic band with as many holes and the same conductivity or Seebeck coefficient.", "The values without an axis are for grains of all orientations side by side.", "While one sign of carrier conducts, the coefficient depends on how the relaxation time changes with energy, and not on its length. The second set of values has scattering in proportion to the density of states, which in doped crystals missed measurements by more, nearly always falling short, and sometimes had the wrong sign.", "Doping only moves the Fermi level in the static crystal's bands, which is crude at 10²¹ per cm³. Phonon drag and polarons are left out, and whether the crystal can be so doped or so heated isn't calculated.", "The remaining notes are on the crystal's structure and ground state.", "The gap in r²SCAN is typically 20 to 30% too narrow, by our tests."], "caution": "Some of these results are doubtful; see the notes after them.", "structure": {"cell": {"a": 7.356, "c": 5.719}, "sites": [["K", "2a", 0, 0, 0], ["K", "4h", 0.1833, 0.6833, 0.5], ["Pt", "2d", 0, 0.5, 0], ["H", "2b", 0, 0, 0.5], ["H", "8k", 0.3869, 0.8869, 0.2011]], "relaxed_in": "r²SCAN", "starting_structure": "a calculated one from the Materials Project"}, "values": {"net_doping_per_cm3": [1e+18, 1e+19, 1e+20, 1e+21], "seebeck_coefficient_microvolt_per_K": {"300 K": [593, 395, 206, 62], "600 K": [732, 534, 338, 162], "900 K": [815, 617, 420, 233]}, "seebeck_coefficient_with_scattering_by_density_of_states_microvolt_per_K": {"300 K": [528, 330, 142, -20], "600 K": [658, 460, 263, 77], "900 K": [734, 536, 338, 148]}, "seebeck_coefficient_by_axis_microvolt_per_K": {"a": {"300 K": [589, 391, 201, 49], "600 K": [716, 517, 321, 140], "900 K": [790, 592, 394, 205]}, "c": {"300 K": [603, 406, 219, 89], "600 K": [764, 566, 371, 200], "900 K": [853, 654, 457, 270]}}, "conductivity_over_relaxation_time_1e18_per_ohm_m_s": {"300 K": [0.0087, 0.086, 0.77, 3.6], "600 K": [0.0028, 0.028, 0.27, 1.9], "900 K": [0.0015, 0.015, 0.15, 1.3]}, "conductivity_over_relaxation_time_by_axis_1e18_per_ohm_m_s": {"a": {"300 K": [0.0093, 0.092, 0.83, 3.7], "600 K": [0.0028, 0.028, 0.26, 1.8], "900 K": [0.0014, 0.014, 0.13, 1.1]}, "c": {"300 K": [0.0074, 0.074, 0.67, 3.6], "600 K": [0.0028, 0.028, 0.27, 2.1], "900 K": [0.0018, 0.018, 0.18, 1.6]}}, "fermi_level_below_the_valence_band_top_eV": {"300 K": [-0.12, -0.06, 0.01, 0.09], "600 K": [-0.34, -0.22, -0.1, 0.03], "900 K": [-0.58, -0.4, -0.22, -0.04]}, "conductivity_mass_in_electron_masses": {"300 K": [3.2, 3.3, 3.6, 7.7], "600 K": [10, 10, 11, 15], "900 K": [18, 18, 19, 22]}, "seebeck_mass_in_electron_masses": {"300 K": [2.2, 2.2, 2.2, 2.1], "600 K": [3.2, 3.2, 3.2, 3.4], "900 K": [4.0, 4.0, 4.0, 4.2]}, "highest_power_factor_over_relaxation_time_1e10_W_per_m_K2_s": {"300 K": 3.4, "600 K": 5.2, "900 K": 7.0}, "doping_at_that_power_factor_per_cm3": {"300 K": 2e+20, "600 K": 7e+20, "900 K": 1e+21}, "seebeck_coefficient_at_that_power_factor_microvolt_per_K": {"300 K": 175, "600 K": 183, "900 K": 233}, "gap_of_these_bands_eV": 3.44}, "ground_state": {"method": "r²SCAN", "program": "dft", "energy_above_hull_meV_per_atom": 4, "magnetic_order": "none"}, "notes_on_the_results": {"notes": ["The bands have a gap of 3.44 eV, against a gap of 3.47 eV without spin–orbit coupling.", "Within 0.3 eV of their top, the valence bands have maxima at Z (one valley), at A (one valley, 0.15 eV lower), at R (2 valleys, 0.22 eV lower) and at R (2 valleys, 0.24 eV lower). Valleys with a barrier of under 15 meV between them count as one.", "The highest power factor is sought among the dopings of 10¹⁷ to 10²¹ per cm³ that give the coefficient the carriers' own sign, and leave the Fermi level within 0.5 eV of the gap. At 900 K it is still rising at one of those limits."]}, "run_times": {"this_property": ["r²SCAN+SOC single point with band energies, 3 runs (18 atoms, 36 k-points): from 11 s (bands at 24 k-points) to 20 s (bands at 86 k-points) on 16 vCPUs (AMD EPYC), summing to 50 s.", "BoltzTraP2, band interpolation and Boltzmann transport (18 atoms, 11 bands, 113 irreducible k-points): 7 s on 4 vCPUs (Intel Xeon).", "BoltzTraP2, band interpolation and search for valleys (18 atoms, 11 bands, 113 irreducible k-points): 3 s on 4 vCPUs (Intel Xeon).", "Together these used 14 vCPU-minutes."]}}